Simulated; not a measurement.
{"formula": "LaAu3Al7", "space_group": "R-3c", "property": "relaxed structure and formation energy", "method": {"name": "r²SCAN", "program": "our DFT code", "known_error": "On alloys and other crystals with few anions or none in our tests, it missed measured formation enthalpies by 0.05 eV per atom and volumes by 1.5% on average. Its competing phases and elements may have used any of our builds. Put on one zero, their energies agreed within 0.13 meV per atom in nine of ten, but about one magnetic run in fifty ended in another state."}, "notes": ["A learned potential took the relaxation's first steps, and DFT finished it. No distortion of lower symmetry was looked for, except any that an order of spins or orbitals brings, so the crystal may be unstable against one.", "The values with spin–orbit coupling rest on a further run, with no atom moved. All the others leave it out. In our tests on six compounds, our DFT code and VASP differed by 0.01 eV per atom on average in the coupling's effect on the formation energy.", "The hull is built from a list of measured and predicted phases of these elements, in the same method. Most of those were relaxed by a learned potential and then loosely by DFT, which in a few left the potential's cell as it was.", "In our tests the cohesive energies of 22 transition metals missed by 0.4 eV per atom on average, and a compound carries its elements' errors in proportion.", "The states at the Fermi level are averaged over about 0.1 eV.", "A label such as Al1 counts that element's sites, in the structure's order.", "The formation energy is relative to double hcp La, fcc Au and fcc Al.", "Our list of phases has no other structure of this formula, so none was compared."], "structure": {"cell": {"a": 8.153, "c": 21.215}, "sites": [["La", "6b", 0, 0, 0], ["Au", "18e", 0.3208, 0, 0.25], ["Al", "6a", 0, 0, 0.25], ["Al", "36f", 0.0096, 0.2031, 0.1372]], "relaxed_in": "r²SCAN", "before_relaxation": {"source": "a guess, made by putting other elements into another crystal's structure, and relaxing or resizing it with learned potentials", "space_group": "R-3c", "cell": {"a": 8.162, "c": 21.152}, "sites": [["La", "6b", 0, 0, 0], ["Au", "18e", 0.3214, 0, 0.25], ["Al", "6a", 0, 0, 0.25], ["Al", "36f", 0.0109, 0.2034, 0.1371]]}}, "values": {"formation_energy_eV_per_atom": -0.561, "energy_above_hull_meV_per_atom": 31, "cohesive_energy_eV_per_atom": 4.14, "band_gap_eV": 0.0, "states_at_fermi_level_per_eV_per_atom": 0.19, "unenhanced_sommerfeld_coefficient_mJ_per_K2_per_mol_of_atoms": 0.44, "density_g_per_cm3": 7.49, "volume_Å3_per_atom": 18.51, "magnetic_order": "none", "formation_energy_with_spin_orbit_eV_per_atom": -0.593, "band_gap_with_spin_orbit_eV": 0.0, "states_at_fermi_level_with_spin_orbit_per_eV_per_atom": 0.18, "dimensions_of_bonding": 3, "is_polar": false, "nearest_neighbours_Å": {"Au–Al": 2.59, "La–Au": 3.29}, "neighbours": {"La": "6 Au at 3.29 Å and 12 Al (6 at 3.33 and 6 at 3.42 Å)", "Au": "7 Al at 2.59 to 2.68 Å and 2 La at 3.29 Å", "Al1": "3 Au at 2.62 Å and 6 Al at 2.89 Å", "Al2": "3 Au (1 at 2.59, 1 at 2.65 and 1 at 2.68 Å), 5 Al at 2.80 to 2.93 Å and 2 La at 3.33 and 3.42 Å"}, "lowest_mixture_of_other_formulas": [{"formula": "AuAl2", "space_group": "Fm-3m", "share_of_atoms": 0.545, "formation_energy_eV_per_atom": -0.483, "structure_is_from": "the Materials Project"}, {"formula": "LaAuAl3", "space_group": "I4mm", "share_of_atoms": 0.455, "formation_energy_eV_per_atom": -0.721, "structure_is_from": "the Materials Project"}], "energy_above_that_mixture_meV_per_atom": 31}, "notes_on_the_results": {"notes": ["The relaxed crystal is itself among the listed phases, one built by analogy with a form of PrAu₃Al₇.", "No lower state came from starting with parallel spins."]}, "run_times": {"relaxation_and_ground_state": ["The learned potential PET-MAD, first guess at the structure, which DFT may not use (22 atoms): 9 s on 4 vCPUs (AMD EPYC).", "Our DFT code, r²SCAN single point, 2 runs (22 atoms): 13 s (108 k-points, light settings) and 18 s (3×3×3 k-mesh, spin-polarised) on 4 vCPUs (AMD EPYC).", "Our DFT code, r²SCAN single point, 3 runs (22 atoms): from 9 s to 9 s (both of those: 108 k-points, spin-polarised, light settings) on 16 vCPUs (AMD EPYC), summing to 27 s.", "Our DFT code, r²SCAN relaxation (22 atoms, 100 k-points, 4 steps): 9 s on 16 vCPUs (AMD EPYC).", "Our DFT code, r²SCAN single point with band energies (22 atoms, 5×5×5 k-mesh, bands at 65 k-points): 13 s on 16 vCPUs (AMD EPYC).", "Our DFT code, r²SCAN single point with density of states (22 atoms, 4×4×4 k-mesh, 8×8×8 k-mesh for the density of states): 12 s on 16 vCPUs (AMD EPYC).", "Our DFT code, r²SCAN+SOC single point with density of states (22 atoms, 4×4×4 k-mesh, 8×8×8 k-mesh for the density of states): 50 s on 16 vCPUs (AMD EPYC).", "Together these used 32 vCPU-minutes."]}}